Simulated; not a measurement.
{"formula": "Pt3Ge2", "space_group": "Cmcm", "property": "electric field gradients and quadrupole couplings", "method": {"name": "r²SCAN", "program": "dft", "known_error": "In our tests on 74 crystals, 83 quadrupole couplings of various elements lay typically 10% from the measured ones, and within 25% four times in five, though small ones can be far off."}, "notes": ["The gradients are for atoms at rest. Vzz is the tensor's principal value of largest size. A coupling is the size of eQVzz/h, for the isotope's tabulated quadrupole moment Q (Stone, IAEA, INDC(NDS)-0833, 2021). A site's number counts its element's sites in the structure's order.", "Spin–orbit coupling is left out, which can move the gradients at and beside Pt. In our tests it moved some heavy elements' by next to nothing, and Bi's in Bi₂Se₃ by over half.", "The remaining notes are on the crystal's structure and ground state.", "A measured crystal that otherwise matches it is reported with a distortion to a lower symmetry, which the calculated one lacks."], "caution": "Some of these results are doubtful; see the notes after them.", "structure": {"cell": {"a": 3.478, "b": 12.238, "c": 7.605}, "sites": [["Pt", "4c", 0, 0.4653, 0.25], ["Pt", "8f", 0, 0.34, 0.5585], ["Ge", "4a", 0, 0, 0], ["Ge", "4c", 0, 0.2567, 0.25]], "relaxed_in": "r²SCAN", "starting_structure": "a calculated one from the Materials Project"}, "values": {"sites": {"Pt1": {"Vzz_1e21_V_per_m2": null}, "Pt2": {"Vzz_1e21_V_per_m2": null}, "Ge1": {"Vzz_1e21_V_per_m2": 2.54, "asymmetry": 1.0, "isotope": "73Ge", "quadrupole_coupling_size_MHz": 12.0, "highest_NQR_line_MHz": 1.83}, "Ge2": {"Vzz_1e21_V_per_m2": -5.98, "asymmetry": 0.59, "Vzz_axis": "along c", "isotope": "73Ge", "quadrupole_coupling_size_MHz": 28.3, "highest_NQR_line_MHz": 4.58}}}, "ground_state": {"method": "r²SCAN", "program": "dft", "energy_above_hull_meV_per_atom": 10, "magnetic_order": "none"}, "notes_on_the_results": {"notes": ["In 10²¹ V/m², Vzz comes out as +20.3 (asymmetry 0.68) at Pt1 and +14.6 (asymmetry 0.45) at Pt2. That isn't given as a value, since it's what is left of large parts that cancel, on which our codes have disagreed.", "By Löwdin's projections, Ge1's p orbital along the axis of Vzz holds 0.90 electrons, and the two across it 0.93 each on average; Ge2's p orbital along the axis of Vzz holds 1.04 electrons, and the two across it 0.89 each on average. These counts move charge from anions to cations, so they compare only between sites with like neighbours, and to about 0.03 electron. So small an imbalance says little about the gradient.", "Where the asymmetry is near 1, Vzz's sign and axis say little."]}, "run_times": {"this_property": ["r²SCAN single point with electric field gradients, 2 runs (10 atoms): 12 s (1,260 k-points) and 27 s (2,400 k-points) on 16 vCPUs (AMD EPYC).", "r²SCAN single point (10 atoms, 540 k-points): 76 s on 4 vCPUs (Intel Xeon).", "Together these used 15 vCPU-minutes."]}}